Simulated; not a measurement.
{"formula": "MnAu2Zn8", "space_group": "Immm", "property": "Mössbauer parameters", "of": {"nucleus": "197Au"}, "method": {"name": "r²SCAN", "program": "dft", "known_error": "Those of linear gold(I) were 11 to 38% too small, and those of square-planar gold(III) up to 1.9 mm/s off, most of all where the measured one is near zero. These runs use the DFT code's usual PAW data, as the ground state did."}, "notes": ["The hyperfine field rests on the calculated magnetic order, leaves out its orbital and dipolar parts, which can be as large, and isn't given as a value. It has hardly been tested at this nucleus, and may be several times off.", "Spin–orbit coupling is left out, which can move the gradients at and beside Au. In our tests it moved some heavy elements' by next to nothing, and Bi's in Bi₂Se₃ by over half.", "The gradients are those of the magnetic state, whose order, uneven filling of the orbitals or slight distortion can give a site a gradient or an asymmetry that the structure's symmetry forbids.", "The line was fitted to shifts from −1.47 to +2.45 mm/s, so one outside that range may be further off.", "The remaining notes are on the crystal's structure and ground state.", "r²SCAN can give a metal moments that are too large, or that the real one lacks, and can choose the wrong order."], "structure": {"cell": {"a": 4.267, "b": 7.128, "c": 10.911}, "sites": [["Mn", "2a", 0, 0, 0], ["Au", "4i", 0, 0, 0.2898], ["Zn", "4h", 0, 0.2052, 0.5], ["Zn", "4j", 0.5, 0, 0.1472], ["Zn", "8l", 0, 0.301, 0.137]], "relaxed_in": "r²SCAN", "starting_structure": "a calculated one from the Alexandria database"}, "values": {"sites": {"Au": {"isomer_shift_mm_per_s": null, "quadrupole_splitting_mm_per_s": 1.41, "Vzz_1e21_V_per_m2": 13.3, "asymmetry": 0.06, "Vzz_axis": "along b", "contact_hyperfine_field_T": null}}}, "ground_state": {"method": "r²SCAN", "program": "dft", "energy_above_hull_meV_per_atom": 27, "magnetic_order": "ferromagnetic"}, "notes_on_the_results": {"notes": ["The parameters are for atoms at rest. Velocities are for the γ ray of 77.3 keV. The splitting has the sign of eQVzz, for the ground level's tabulated quadrupole moment Q of +547 mb (Stone, IAEA, INDC(NDS)-0833, 2021).", "At Au the isomer shift comes out as +3.27 mm/s.", "At Au the calculation gives a contact hyperfine field of −22.0 T, counted as positive along the crystal's net spin moment.", "By Löwdin's projections in the DFT code, Au's d orbitals hold 9.76 electrons, and dxy + dx²−y² − (dxz + dyz)/2 − dz² is −0.02, with z along the axis of Vzz. These counts move charge from anions to cations, so they compare only between sites with like neighbours, and to about 0.03 electron. A positive imbalance makes Vzz more positive, but uneven p orbitals, which aren't counted, often outweigh it.", "The isomer shift is against a source in Pt, from the density at the nucleus by a straight line that is fitted to the measured shifts of 12 sites. It misses those by nearly a fifth of their range, so the shift isn't given as a value."]}, "run_times": {"this_property": ["r²SCAN single point with electric field gradients, 3 runs (11 atoms, 1,215 k-points, spin-polarised): 60 s to 2.1 min each on 16 vCPUs (Intel Xeon), summing to 4.8 min.", "r²SCAN search for the lowest filling of the orbitals with electric field gradients (11 atoms, 1,215 k-points, spin-polarised): 2.0 min on 16 vCPUs (Intel Xeon).", "r²SCAN single point with electric field gradients on a coarser k-mesh as a check (11 atoms, 540 k-points, spin-polarised): 80 s on 4 vCPUs (Intel Xeon).", "r²SCAN single point (11 atoms, 576 k-points, spin-polarised): 37 s on 16 vCPUs (AMD EPYC).", "Together these used 2.1 vCPU-hours."]}}